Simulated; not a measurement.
{"formula": "Cs3U2NpSe6", "space_group": "C2/m", "property": "band gap", "method": {"name": "HSE06, without phonons or spin–orbit coupling", "program": "dft", "known_error": "We have no test on such magnets, and in our tests on four magnetic dioxides of actinides HSE06 missed the measured gap by 0.3 eV on average."}, "notes": ["The least direct gap is taken within one spin.", "HSE06 with spin–orbit coupling isn't set up here for magnets.", "Spin–orbit coupling, which is left out, splits a partly filled f shell, and may change this gap markedly.", "Coordinates of k are in the reciprocal axes of the conventional cell.", "The remaining notes are on the crystal's structure and ground state.", "A partly filled 5f shell has several states in r²SCAN, and a calculation can end in one that is up to 0.1 eV per atom above the lowest, with another gap and another ranking of the magnetic orders.", "The ground state's moments on uranium and neptunium are the spins alone, without the orbital moments that spin–orbit coupling brings. The real moments on uranium and neptunium, and their order, may be quite different, or they may vanish.", "r²SCAN puts the filled 5f levels of uranium and neptunium too high and the empty ones too low, which can close a gap, and then makes its magnetic order unreliable.", "r²SCAN+rVV10 can give a metal moments that are too large, or that the real one lacks, and can choose the wrong order."], "caution": "The crystal's structure or ground state is in some doubt; see the notes after the results.", "structure": {"cell": {"a": 7.508, "b": 13.015, "c": 8.695, "beta": 106.7}, "sites": [["Cs", "2a", 0, 0, 0], ["Cs", "4g", 0, 0.3338, 0], ["U", "4h", 0, 0.1668, 0.5], ["Np", "2d", 0, 0.5, 0.5], ["Se", "4i", 0.2298, 0, 0.6907], ["Se", "8j", 0.2308, 0.3334, 0.6906]], "relaxed_in": "r²SCAN+rVV10", "starting_structure": "a calculated one from the Alexandria database"}, "values": {"band_gap_eV": 0.46, "gap_type": "indirect", "valence_top_at": "Γ", "conduction_bottom_at": "zone-boundary point k = (0.5, 0.5, −0.5)", "least_direct_gap_eV": 0.75, "least_direct_gap_at": "zone-boundary point k = (0.5, 0.5, −0.5)", "band_gap_with_spin_orbit_eV": null}, "ground_state": {"method": "r²SCAN+rVV10", "program": "dft", "energy_above_hull_meV_per_atom": 0, "band_gap_eV": 0.0, "band_gap_with_spin_orbit_eV": 0.0, "magnetic_order": "ferromagnetic", "kind_of_order_is_decided_in_this_method": false}, "notes_on_the_results": {"notes": ["Both edges belong to the majority spin.", "The remaining notes are on the crystal's structure and ground state.", "The magnetic order is undecided, since the states that were compared may fill their orbitals differently.", "The ground state's bands, in r²SCAN+rVV10, touch or overlap only slightly, and that functional can close a real gap.", "Spin–orbit coupling takes the ground state's density of states at the Fermi level from 0.09 to 0.00 per eV per atom."]}, "run_times": {"this_property": ["HSE06 single point with band energies, 2 runs (12 atoms, 36 k-points, bands at 7 k-points, spin-polarised): 51 to 52 min each on 16 vCPUs (Intel Xeon).", "HSE06 single point with band energies (12 atoms, 36 k-points, bands at 7 k-points, spin-polarised): 9.2 min on 32 vCPUs (AMD EPYC).", "PBEsol+U single point, 2 runs (12 atoms, 8 k-points, spin-polarised): 16 to 51 s each on 4 vCPUs (AMD EPYC).", "PBEsol+U search for the lowest filling of the orbitals (12 atoms, 8 k-points, spin-polarised, light settings): 2.2 min on 4 vCPUs (AMD EPYC).", "Together these used 33 vCPU-hours."]}}